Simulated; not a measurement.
{"formula": "KInI2", "space_group": "P4/mmm", "property": "effective masses", "method": {"name": "r²SCAN+rVV10 without spin–orbit coupling or phonons, as the bare bands' conductivity masses, averaged over each edge's carriers at 300 K", "program": "The DFT code and BoltzTraP2 26.3.1", "known_error": "In our tests against HSE06 with spin–orbit coupling, r²SCAN's mean masses were 8% off for the electrons of 12 semiconductors and 13% off for the holes of nine, which were mostly too light."}, "notes": ["A carrier's mass is the harmonic mean over directions.", "The distance to the next band is the least at one k-point, among the states within 0.1 eV of the edge.", "Spin–orbit coupling on its heavy atoms can change the masses markedly.", "The remaining notes are on the crystal's structure and ground state.", "The gap of a halide in r²SCAN+rVV10 is typically 25 to 35% too narrow, by our tests."], "structure": {"cell": {"a": 4.908, "c": 6.939}, "sites": [["K", "1a", 0, 0, 0], ["In", "1d", 0.5, 0.5, 0.5], ["I", "1b", 0, 0, 0.5], ["I", "1c", 0.5, 0.5, 0]], "relaxed_in": "r²SCAN+rVV10", "starting_structure": "a calculated one from the Open Quantum Materials Database"}, "values": {"electron_mass_mₑ": 0.3, "electron_masses_by_direction_mₑ": {"in the ab plane": 0.22, "along c": 0.96}, "electron_density_of_states_mass_mₑ": 0.55, "effective_density_of_conduction_states_at_300_K_per_cm3": 1e+19, "conduction_bottom_at": "R", "distance_to_the_next_conduction_band_eV": 0.28, "hole_mass_mₑ": 0.27, "hole_masses_by_direction_mₑ": {"in the ab plane": 0.27, "along c": 0.26}, "hole_density_of_states_mass_mₑ": 0.4, "effective_density_of_valence_states_at_300_K_per_cm3": 6.4e+18, "valence_top_at": "R", "distance_to_the_next_valence_band_eV": 2.2}, "ground_state": {"method": "r²SCAN+rVV10", "program": "dft", "energy_above_hull_meV_per_atom": 30, "magnetic_order": "none"}, "run_times": {"this_property": ["r²SCAN+rVV10 single point with band energies, 4 runs (4 atoms, 64 k-points): from 10 s (bands at 40 k-points) to 17 s (bands at 142 k-points) on 4 vCPUs (Intel Xeon), summing to 49 s.", "r²SCAN+rVV10 single point with band energies, 2 runs (4 atoms, 64 k-points, bands at 320 k-points): 5 to 8 s each on 16 vCPUs.", "BoltzTraP2, band interpolation and Boltzmann transport (4 atoms, 3 bands, 494 irreducible k-points): 17 s on 4 vCPUs (AMD EPYC).", "Together these used 7.9 vCPU-minutes."]}}